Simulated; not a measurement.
{"formula": "NaLiTeS3", "space_group": "P2_1/m", "property": "spin–orbit splittings at the band edges", "method": {"name": "r²SCAN with spin–orbit coupling", "program": "dft", "known_error": "In our tests on 11 semiconductors with no atom heavier than tellurium, r²SCAN's split-off energies were typically 5% under the measured ones (in Carrier and Wei, arXiv:cond-mat/0403409), while its gaps are usually too narrow, and its spin splittings have had only one test against measurement (Sakano et al., arXiv:1205.3005)."}, "notes": ["The bands, and so the gap, were made self-consistent with spin–orbit coupling, with no atom moved.", "The crystal has an inversion, which with time reversal keeps every level twofold, so no band's spins are split.", "Coordinates of k are in the reciprocal axes of the conventional cell."], "caution": "The crystal's structure or ground state is in some doubt; see the notes after the results.", "values": {"r²SCAN_gap_without_the_coupling_eV": 1.11, "r²SCAN_gap_with_the_coupling_eV": 1.05, "valence_top_at": "near k = (0.5, 0.17, 0)", "conduction_bottom_at": "zone-boundary point k = (0, 0, 0.5)", "valence_spin_splitting_meV": 0, "valence_spin_splitting_coefficient_α_eV_Å": 0, "conduction_spin_splitting_meV": 0, "conduction_spin_splitting_coefficient_α_eV_Å": 0}, "structure": {"cell": {"a": 7.08, "b": 3.885, "c": 9.983, "beta": 101.72}, "sites": [["Na", "2e", 0.1315, 0.25, 0.1717], ["Li", "2e", 0.8576, 0.25, 0.4337], ["Te", "2e", 0.3639, 0.25, 0.8243], ["S", "2e", 0.0329, 0.25, 0.6774], ["S", "2e", 0.5222, 0.25, 0.3208], ["S", "2e", 0.7412, 0.25, 0.0103]], "relaxed_in": "r²SCAN", "starting_structure": "a calculated one from the Alexandria database"}, "ground_state": {"method": "r²SCAN", "program": "dft", "energy_above_hull_meV_per_atom": 73, "magnetic_order": "none"}, "notes_on_the_results": {"notes": ["Without the coupling, neither edge is a threefold level that lies clear of the other bands, so no split-off energy is given.", "The remaining notes are on the crystal's structure and ground state.", "Without spin–orbit coupling, a narrow gap in r²SCAN of a compound of Sb, Te, Hg or Tl can be too wide as well as too narrow."]}, "run_times": {"this_property": ["r²SCAN+SOC single point with band energies (12 atoms, 36 k-points, with a search for the band edges over many further k-points): 10 s on 16 vCPUs (Intel Xeon)."]}}